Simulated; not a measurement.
{"material": "amorphous SiO₂/largely crystalline HfO₂ with an oxide layer of 50% Ce and 50% Cs, at 3.6×10¹⁴ cations/cm²", "family": "thinner and thicker dipole layers between amorphous silica and largely crystalline hafnia", "design": {"dopant": "Ce", "codopant": "Cs", "share": 50, "cations": 4}, "added_cations_1e14_per_cm2": {"Ce": 1.81, "Cs": 1.81}, "method": "Learned potentials made this structure. NEP89 quenched the two films, and PET-MAD relaxed them, and then, with every mass set to 25 u, melted the middle of the stack at 5000 K, held it at 3200 K for 4.5 ps, cooled it to 1400 K in 9 ps and then to 100 K, and relaxed it. r²SCAN at 500 eV (PAW, Γ point, dipole correction) then relaxed it for up to 12 steps, towards 0.12 eV/Å. Atoms tagged 0 stayed where the potentials put them, and those tagged 2 moved as one body. The undoped stacks' and crystalline oxides' values were calculated beforehand in the DFT code, with the same PAW files. A threshold shift is the vacuum step of a blank, which is the same stack with a layer of HfO₂, less this stack's. The blank's layer has as many cations as this one. What HSE06 adds to the blank is taken from a blank with eight. No cell was tested for whether bonds still join the silica to the hafnia.", "check_against_measurements": "At this dose the method failed its check. With La, Al and Y, mean shifts from the blank were 0.165 V off, where predicting no shift gives 0.166, though the three came out in the measured order. From the stack with no layer, which wasn't the check's zero, they were 0.05 V off. The measured values were interpolated or scaled from other doses, and the other elements and quantities are unchecked at this one. No measured shift was compared for Ce. No measured shift was compared for Cs.", "limits": "There is no silicon channel, gate metal or fixed charge, and the layer was put at the interface by hand. The potentials have no explicit long-range electrostatics. PET-MAD's energies favour large dipoles more than r²SCAN's do, so it probably exaggerates differences between layers. The slab's free faces can set its gap. The melt's height is fixed by an assumed volume for each oxide, which the added thickness mostly repeats.", "note": "This is one small glass. Its step scatters from glass to glass by 0.6 to 1.2 V, depending on the layer, so only the mean of many is a prediction. A state's shares are as the DFT code divides it among the atoms, and another division would give other shares.", "zero_of_the_shifts": "The blank only adds HfO₂ to HfO₂, which should shift nothing, yet its vacuum step lies 0.21 ± 0.05 V from that of the stack with no layer, for an unknown cause. So the zero of these shifts is unsure by about that much, and those from the blank were mostly more negative than the measured ones.", "threshold_shift_of_all_cells_V": {"mean": -0.886, "standard_error": 0.075, "cells": 119, "mean_from_the_stack_with_no_layer": -0.658}, "r2SCAN": {"vacuum_step_hafnia_less_silica_eV": -1.551, "slab_gap_eV": 1.814, "highest_filled_state_shares": {"Si": 0.0, "O": 0.95, "Hf": 0.05, "Ce": 0.0, "Cs": 0.0}, "lowest_empty_state_shares": {"Si": 0.0, "O": 0.04, "Hf": 0.0, "Ce": 0.96, "Cs": 0.0}, "threshold_shift_V": -0.618, "largest_force_left_eV_per_angstrom": 0.099, "dopants": {"Ce": {"effective_coordination_number": 4.43, "oxygen_bond_angstrom": 2.184, "share_of_its_oxygens_on_Si": 0.78, "share_of_its_oxygens_on_Hf": 0.22}, "Cs": {"effective_coordination_number": 7.27, "oxygen_bond_angstrom": 3.315, "share_of_its_oxygens_on_Si": 0.61, "share_of_its_oxygens_on_Hf": 0.5}}, "Si_O_Si_bridges": 42, "oxygens_on_one_Si": 12, "O_O_bonds": 0}, "structure_from_the_learned_potentials": {"cell_angstrom": [10.5, 10.5, 29.0], "elements": "Si Si O O Si O Si O Si Si O O O O O O Si O O Si O O Si O O O O O Si O O O O Si O O Si Si O O Si O Si Si O O Si Si O O O O O O Si O O O O O O O Si O O Si O Si Si O O Si O O O O O O Hf O Hf O O O Hf O O O O O O O Hf O O Hf O O O Hf O Hf Hf Hf Hf O Hf O Hf Hf O Hf O O O O O Hf O O Hf Hf O O Hf Hf O O O O O O O O O Hf Hf O O O Hf O Hf Hf O Ce O O O O Cs Cs Ce", "tags": "010100001110000111011110010011111110011000011100010101100011100111101110222111122111211111221222111121221221211221212112212121111211122211211112111111111", "positions_angstrom": [[4.026, 0.804, 6.292], [7.245, 5.078, 15.885], [7.85, 9.579, 5.446], [7.776, 8.487, 16.993], [6.425, 9.243, 6.204], [7.815, 1.216, 8.66], [9.622, 6.257, 6.122], [5.628, 2.714, 8.94], [4.84, 7.776, 10.935], [2.75, 2.488, 10.729], [1.552, 5.446, 11.99], [0.784, 2.546, 5.601], [5.471, 4.987, 5.653], [0.204, 5.222, 5.421], [9.85, 6.064, 7.74], [5.938, 7.603, 9.76], [6.982, 2.187, 9.643], [1.784, 9.971, 9.714], [6.724, 6.075, 7.714], [6.638, 6.242, 9.3], [10.229, 4.497, 9.848], [3.564, 3.838, 10.362], [8.74, 4.675, 10.491], [9.876, 7.841, 5.774], [8.093, 5.905, 5.612], [4.362, 9.306, 10.702], [2.8, 4.302, 5.541], [1.184, 4.244, 7.614], [8.9, 7.47, 16.307], [7.872, 10.351, 12.523], [1.543, 6.228, 9.343], [2.089, 2.027, 9.334], [6.594, 1.473, 11.029], [4.707, 4.016, 9.229], [5.672, 5.1, 9.9], [3.598, 0.368, 7.826], [8.024, 10.09, 8.57], [1.981, 6.522, 10.888], [5.463, 7.558, 12.403], [4.524, 2.376, 6.136], [1.084, 0.961, 5.905], [5.212, 10.276, 5.82], [9.383, 9.387, 6.016], [8.824, 9.425, 11.542], [8.001, 3.616, 15.795], [3.885, 1.389, 11.08], [1.238, 4.073, 6.002], [2.177, 0.593, 8.614], [4.113, 4.438, 7.793], [6.818, 2.009, 13.664], [6.049, 7.687, 5.805], [3.581, 6.771, 10.821], [2.629, 0.649, 5.424], [8.295, 9.525, 10.029], [6.609, 0.905, 12.532], [6.734, 9.429, 7.806], [9.28, 9.691, 7.621], [1.032, 0.646, 7.492], [8.085, 6.056, 9.973], [1.723, 2.595, 11.936], [1.275, 7.922, 11.306], [10.432, 10.447, 5.323], [4.257, 4.004, 6.236], [8.545, 7.972, 12.124], [8.388, 5.968, 16.699], [1.338, 9.507, 11.2], [10.353, 10.015, 11.639], [0.467, 5.274, 8.634], [3.98, 10.447, 11.762], [8.887, 4.58, 12.077], [2.465, 10.062, 12.284], [6.55, 6.152, 6.119], [5.499, 9.878, 22.865], [7.965, 8.458, 21.522], [2.949, 10.001, 22.978], [2.51, 5.938, 16.51], [4.394, 2.98, 18.614], [0.236, 1.145, 21.002], [9.907, 0.991, 18.918], [10.472, 10.029, 23.021], [9.801, 1.455, 22.668], [0.686, 4.344, 14.78], [1.299, 6.485, 19.274], [9.283, 2.723, 19.619], [9.568, 4.792, 22.535], [10.362, 7.82, 16.851], [4.406, 0.47, 17.862], [9.203, 6.976, 19.181], [9.51, 1.412, 17.021], [0.033, 4.855, 20.81], [3.06, 6.659, 22.906], [7.989, 4.607, 21.351], [5.976, 1.696, 18.751], [0.564, 3.118, 22.815], [8.434, 6.484, 22.996], [6.72, 10.063, 21.295], [5.544, 8.188, 18.04], [1.786, 2.334, 16.682], [5.415, 4.973, 20.919], [0.367, 8.228, 18.69], [5.529, 1.402, 21.059], [2.746, 1.602, 18.224], [4.204, 8.341, 22.417], [1.894, 3.114, 21.289], [5.824, 9.736, 16.702], [2.717, 8.368, 21.002], [1.605, 10.064, 21.372], [7.011, 3.458, 18.943], [4.256, 1.155, 22.669], [7.476, 8.193, 18.946], [6.643, 1.308, 16.929], [9.626, 8.134, 22.573], [0.374, 6.544, 22.877], [5.662, 8.29, 20.79], [2.794, 4.906, 21.062], [5.911, 5.029, 16.825], [5.782, 1.845, 23.677], [1.924, 5.015, 18.131], [6.839, 10.32, 19.274], [8.651, 3.064, 23.377], [6.93, 6.433, 21.479], [10.453, 3.089, 16.124], [8.04, 0.974, 21.947], [6.976, 6.189, 19.381], [4.323, 5.042, 22.571], [5.464, 4.842, 18.784], [6.855, 5.919, 14.556], [7.036, 10.094, 15.079], [4.462, 8.692, 15.745], [3.48, 3.119, 22.74], [0.288, 8.379, 20.975], [2.244, 8.527, 17.867], [3.786, 5.888, 18.655], [5.552, 6.871, 22.853], [2.734, 1.25, 21.148], [1.687, 6.568, 21.308], [7.878, 1.548, 15.297], [1.334, 0.244, 18.937], [6.012, 4.397, 23.357], [1.863, 3.15, 19.246], [3.692, 7.474, 17.227], [10.397, 4.435, 17.763], [8.919, 4.634, 19.235], [6.841, 2.912, 22.437], [5.214, 0.066, 12.818], [0.241, 3.874, 12.847], [8.949, 7.779, 14.747], [9.29, 9.592, 19.038], [7.92, 3.434, 9.912], [9.74, 2.046, 14.502], [1.029, 9.784, 14.938], [4.068, 4.908, 13.823], [7.092, 8.005, 13.726]]}, "structure_after_r2SCAN": {"cell_angstrom": [10.5, 10.5, 29.0], "elements": "Si Si O O Si O Si O Si Si O O O O O O Si O O Si O O Si O O O O O Si O O O O Si O O Si Si O O Si O Si Si O O Si Si O O O O O O Si O O O O O O O Si O O Si O Si Si O O Si O O O O O O Hf O Hf O O O Hf O O O O O O O Hf O O Hf O O O Hf O Hf Hf Hf Hf O Hf O Hf Hf O Hf O O O O O Hf O O Hf Hf O O Hf Hf O O O O O O O O O Hf Hf O O O Hf O Hf Hf O Ce O O O O Cs Cs Ce", "tags": "010100001110000111011110010011111110011000011100010101100011100111101110222111122111211111221222111121221221211221212112212121111211122211211112111111111", "positions_angstrom": [[4.026, 0.804, 6.292], [7.651, 5.278, 16.035], [7.85, 9.579, 5.446], [8.214, 8.709, 17.149], [6.425, 9.243, 6.204], [7.815, 1.216, 8.66], [9.622, 6.257, 6.122], [5.628, 2.714, 8.94], [4.964, 7.838, 11.023], [2.742, 2.517, 10.737], [1.644, 5.491, 12.002], [0.784, 2.546, 5.601], [5.471, 4.987, 5.653], [0.204, 5.222, 5.421], [9.85, 6.064, 7.74], [5.986, 7.604, 9.793], [6.998, 2.209, 9.642], [1.865, 9.943, 9.709], [6.724, 6.075, 7.714], [6.657, 6.233, 9.308], [10.259, 4.503, 9.859], [3.541, 3.865, 10.337], [8.776, 4.657, 10.511], [9.876, 7.841, 5.774], [8.093, 5.905, 5.612], [4.571, 9.399, 10.809], [2.8, 4.302, 5.541], [1.184, 4.244, 7.614], [9.311, 7.715, 16.387], [7.899, 10.353, 12.513], [1.578, 6.22, 9.355], [2.057, 2.009, 9.371], [6.662, 1.572, 11.086], [4.709, 4.018, 9.225], [5.667, 5.106, 9.9], [3.598, 0.368, 7.826], [8.024, 10.09, 8.57], [2.042, 6.573, 10.885], [5.642, 7.623, 12.474], [4.524, 2.376, 6.136], [1.084, 0.961, 5.905], [5.212, 10.276, 5.82], [9.383, 9.387, 6.016], [8.892, 9.469, 11.527], [8.372, 3.807, 15.885], [3.91, 1.449, 11.082], [1.238, 4.073, 6.002], [2.177, 0.593, 8.614], [4.113, 4.438, 7.793], [7.102, 2.076, 13.72], [6.049, 7.687, 5.805], [3.638, 6.903, 10.905], [2.629, 0.649, 5.424], [8.313, 9.527, 10.033], [6.718, 1.001, 12.591], [6.734, 9.429, 7.806], [9.28, 9.691, 7.621], [1.032, 0.646, 7.492], [8.092, 6.037, 10.017], [1.743, 2.642, 11.97], [1.29, 7.952, 11.312], [10.432, 10.447, 5.323], [4.257, 4.004, 6.236], [8.685, 8.023, 12.165], [8.835, 6.191, 16.747], [1.399, 9.536, 11.204], [10.412, 10.086, 11.597], [0.467, 5.274, 8.634], [4.074, 10.542, 11.811], [8.959, 4.513, 12.095], [2.549, 10.083, 12.277], [6.55, 6.152, 6.119], [5.975, 10.067, 23.057], [8.441, 8.648, 21.715], [3.426, 10.191, 23.17], [2.983, 6.064, 16.692], [4.872, 3.151, 18.816], [0.728, 1.349, 21.202], [10.399, 1.162, 19.11], [10.949, 10.219, 23.214], [10.277, 1.644, 22.861], [1.006, 4.428, 14.866], [1.762, 6.671, 19.451], [9.752, 2.879, 19.86], [10.044, 4.982, 22.728], [10.767, 8.066, 16.961], [4.87, 0.652, 18.03], [9.666, 7.157, 19.305], [9.943, 1.608, 17.244], [0.512, 5.041, 21.001], [3.537, 6.848, 23.098], [8.465, 4.796, 21.544], [6.45, 1.864, 18.915], [1.041, 3.307, 23.007], [8.91, 6.674, 23.188], [7.197, 10.252, 21.488], [6.002, 8.359, 18.217], [2.198, 2.484, 16.876], [5.899, 5.138, 21.116], [0.824, 8.393, 18.821], [6.005, 1.592, 21.252], [3.212, 1.779, 18.404], [4.68, 8.53, 22.609], [2.37, 3.303, 21.482], [6.277, 9.902, 16.859], [3.193, 8.558, 21.195], [2.082, 10.254, 21.564], [7.492, 3.634, 19.124], [4.732, 1.344, 22.861], [7.951, 8.376, 19.106], [7.093, 1.478, 17.085], [10.102, 8.323, 22.766], [0.85, 6.734, 23.07], [6.111, 8.493, 20.989], [3.271, 5.096, 21.254], [6.375, 5.255, 17.049], [6.258, 2.034, 23.869], [2.376, 5.19, 18.322], [7.312, 10.504, 19.464], [9.128, 3.254, 23.57], [7.406, 6.622, 21.671], [10.857, 3.227, 16.295], [8.516, 1.164, 22.14], [7.433, 6.387, 19.583], [4.8, 5.231, 22.763], [5.93, 5.016, 18.996], [7.159, 6.068, 14.703], [7.402, 10.273, 15.194], [4.955, 8.8, 15.894], [3.956, 3.308, 22.932], [0.754, 8.55, 21.158], [2.712, 8.675, 17.991], [4.244, 6.051, 18.851], [6.029, 7.06, 23.045], [3.21, 1.44, 21.34], [2.164, 6.758, 21.5], [8.196, 1.723, 15.365], [1.823, 0.41, 19.139], [6.488, 4.587, 23.549], [2.34, 3.328, 19.431], [4.173, 7.614, 17.396], [10.834, 4.579, 17.932], [9.399, 4.768, 19.451], [7.318, 3.101, 22.63], [5.256, 0.286, 12.926], [0.358, 3.98, 12.951], [9.252, 8.015, 14.823], [9.77, 9.775, 19.218], [7.951, 3.456, 9.86], [10.072, 2.153, 14.674], [1.521, 9.971, 15.079], [4.252, 5.084, 13.826], [7.332, 8.101, 13.821]]}, "run_times": ["melt and quench of 2 cells with the learned potential PET-MAD, 64 runs (153 atoms): 3,071 to 5,132 s each on 4 vCPUs (AMD EPYC, Intel Xeon).", "r²SCAN relaxation, 125 runs (153 atoms): 310 to 4,930 s each on 16 vCPUs (AMD EPYC, Intel Xeon).", "HSE06 single point, 4 runs (153 atoms): 398 to 984 s each on 16 vCPUs (AMD EPYC, Intel Xeon).", "r²SCAN relaxation, with no result as it passed its time limit: 21,604 s on 16 vCPUs (AMD EPYC)."]}